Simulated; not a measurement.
{"formula": "U4FeGa12", "space_group": "Im-3m", "property": "orbital make-up of the electronic states", "method": {"name": "r²SCAN, with Löwdin's projections of the states", "program": "our DFT code", "known_error": "In our tests on 61 crystals, our DFT code and VASP agreed within 0.05 eV on a centre and 1 point on a share nine times in ten, but another choice of orbitals often changes a share by 10 to 60% of itself, and typically moves a centre by 0.1 eV, or by 0.3 for an early metal's d and 0.7 for a metal's p."}, "notes": ["Our DFT code projects the states on free atoms' orbitals, made orthogonal by Löwdin's method, and our own script averages over energy, so counts and shares are approximate.", "A shell's centre is the mean energy of the middle 80% of its filled states, over all its element's atoms, and its marks are the means around their 10% and 90% points. Its count includes its share of the bonds, so a formally empty shell has one too.", "Energies are from the Fermi level, and states are counted down to −12 eV, or −17 for U 6d, Ga 4s and Ga 4p. A shell may have gaps between its marks, so its centre is a mean and needn't be a level. Weight in a distant band can pull a mark far out, and the centre too.", "In reality the 5f states of U are much changed by spin–orbit coupling and by correlation, which are left out, so their figures are only a rough guide.", "Densities of states are of both spins, and are converged to about 5%, except beside narrow peaks and in dips. Those at the Fermi level are averaged over about 0.1 eV, so beside a steep edge they take in its tail.", "The rest of the states lies in shells that aren't named, such as most elements' outer s, or in no orbital, as between the atoms. Most metals' empty p shells aren't projected on, so their neighbours' counts and shares take in part of that weight.", "The d shell of U is wide enough to take in part of the neighbours' states, so its weight in the filled states and at the Fermi level can be too high.", "The remaining notes are on the crystal's structure and ground state.", "A partly filled 5f shell has several states in r²SCAN, and a calculation can end in one that is up to 0.1 eV per atom above the lowest, with another gap and another ranking of the magnetic orders. In our tests, r²SCAN's volumes for metals with moments on uranium ran from 4% too small to 7% too large.", "DFT can miss strong correlation in the 5f bands of uranium, so the real states at the Fermi level may be quite different.", "r²SCAN can give a metal moments that are too large, or that the real one lacks, and can choose the wrong order."], "caution": "The crystal's structure or ground state is in some doubt; see the notes after the results.", "structure": {"cell": {"a": 8.577}, "sites": [["U", "8c", 0.25, 0.25, 0.25], ["Fe", "2a", 0, 0, 0], ["Ga", "12d", 0.25, 0, 0.5], ["Ga", "12e", 0.2854, 0, 0]], "relaxed_in": "r²SCAN", "starting_structure": "a calculated one from the Materials Project"}, "values": {"filled_shells": {"U 6d": {"electrons_per_atom": 3.1, "centre_eV": -3.04, "lower_mark_eV": -7.1, "upper_mark_eV": -0.8}, "U 5f": {"electrons_per_atom": 2.9, "centre_eV": -0.86, "lower_mark_eV": -2.0, "upper_mark_eV": -0.3}, "Fe 3d": {"electrons_per_atom": 6.8, "centre_eV": -2.52, "lower_mark_eV": -4.0, "upper_mark_eV": -0.7}, "Ga 4s": {"electrons_per_atom": 1.0, "centre_eV": -6.23, "lower_mark_eV": -9.2, "upper_mark_eV": -3.0}, "Ga 4p": {"electrons_per_atom": 1.8, "centre_eV": -3.09, "lower_mark_eV": -7.8, "upper_mark_eV": -0.9}}, "states_at_the_fermi_level_per_eV_per_atom": 0.41, "mean_states_per_eV_per_atom_in_ranges_from_the_fermi_level": {"−1.5 to 0 eV": 0.83, "−0.3 to 0 eV": 0.51, "0 to 0.3 eV": 0.43, "0 to 1.5 eV": 1.04}, "shares_at_the_fermi_level_percent": {"U 5f": 41, "Ga 4p": 22, "U 6d": 17, "Fe 3d": 14, "Ga 4s": 3, "the rest": 2}, "states_at_the_fermi_level_per_eV_per_atom_of_its_element": {"U 6d": 0.31, "U 5f": 0.73, "Fe 3d": 0.96, "Ga 4s": 0.019, "Ga 4p": 0.13}}, "ground_state": {"method": "r²SCAN", "program": "our DFT code", "energy_above_hull_meV_per_atom": 0, "magnetic_order": "antiferromagnetic"}, "notes_on_the_results": {"notes": ["Within 1.5 eV of the Fermi level the density of states, per eV and atom and averaged over about 0.1 eV, is highest (1.77) at +1.20 eV. Within 1.5 eV of the Fermi level it is lowest (0.41) at the Fermi level.", "The remaining notes are on the crystal's structure and ground state.", "The ground state's moments on uranium are the spins alone, without the orbital moments that spin–orbit coupling brings. The real moments on uranium, and their order, may be quite different, and in many such metals they vanish."]}, "run_times": {"this_property": ["Our DFT code, r²SCAN single point with density of states (34 atoms, 4×4×4 k-mesh, 8×8×8 k-mesh for the density of states, spin-polarised): 3.3 min on 16 vCPUs (AMD EPYC)."]}}